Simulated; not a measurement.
{"material": "amorphous Ge₂Sc₂O₇ on 4H-SiC", "family": "amorphous insulators on GaN and silicon carbide", "design": {"channel": "4H-SiC", "host": "Ge", "guest": "Sc", "share": 0.5, "nitrogen": 0}, "what": "one periodic stack of amorphous Ge₂Sc₂O₇ and 4H-SiC(0001), with two interfaces", "formula": "Sc18C120Ge18H24O75Si120", "method": "Quenched from the melt with the learned potential PET-MAD, and partly relaxed in r²SCAN with the channel's inner planes held. The barriers use this stack's line-up, HSE06 edges for the channel, and dielectric-dependent PBE0 edges for the vibrating glass. The channel is two mirrored halves, whose backs are capped with hydrogen and face each other across a gap.", "check_against_measurements": {"summary": "Barriers for holes were compared with 18 photoemission values from three groups, mostly of simple oxides on GaN. A change of insulator within one group's values was 0.63 eV off, against 1.03 eV for predicting no change, but among the metal oxides alone it was hardly better than predicting no change. Barriers for electrons failed the same check (1.6 eV off, no better than no change), and oxynitrides, the interface's own dipole and the other properties are unchecked.", "properties": {"barrier for holes": {"bar": "missed, with an error in a change of 0.63 eV, where 0.5 was allowed and predicting no change gives 1.03", "least_change_taken_as_resolved": "0.65 eV"}}, "failed": {"barrier for electrons": "an error in a change of 1.63 eV, against a bar of 0.50 and 1.60 for predicting no change"}}, "known_limit": "Against 12 measured cases on GaN and SiC, ten of this method's conduction edges were within about 0.8 eV, as often high as low. MgO's was about 3 eV too low, and that of an oxide of Al and Ti 1.5 eV too high. So a change in the barrier for electrons between insulators was no better than predicting none.", "caveats": ["By our own rule, a cell is partly crystallised if its cations' strongest Bragg peak is over half a perfect crystal's. Glassy ones have 0.15 to 0.4 of it, and some lie between.", "The hybrid's gaps of these glasses can miss those of real films by about 2 eV either way. Silica's is 9.9 eV against a measured 8.9 (Afanas'ev and Stesmans, 2000), and MgO's barriers on GaN are 2.3 eV for holes and 0.1 for electrons, against a measured 1.2 and 2.8 (Supardan and colleagues, 2019)."], "quench_ps": 13.8, "partly_crystallised": false, "strongest_bragg_peak_of_the_cations": 0.32, "barriers_ev": {"electrons": 0.185, "holes": 2.67}, "r2scan_gap_at_one_k_point_ev": 0.039, "largest_force_left_ev_angstrom": 0.131, "structure_from_learned_potential": {"lattice_angstrom": [[9.228, 5.328, 0.0], [-9.228, 5.328, 0.0], [0.0, 0.0, 44.629]], "sites_fractional": [["Si", 0.0001, 0.5001, 0.6144], ["Si", 0.1667, 0.8369, 0.6152], ["Si", 0.0017, 0.0039, 0.6143], ["Si", 0.1701, 0.3369, 0.6151], ["Si", 0.3344, 0.6683, 0.614], ["Si", 0.3346, 0.1671, 0.614], ["Si", 0.5005, 0.5014, 0.613], ["Si", 0.6687, 0.8351, 0.6152], ["Si", 0.5, 0.9993, 0.6161], ["Si", 0.6663, 0.3351, 0.6138], ["Si", 0.8284, 0.6627, 0.6138], ["Si", 0.8348, 0.1665, 0.6148], ["C", 0.1673, 0.6693, 0.6002], ["C", 0.3344, 0.9996, 0.6001], ["C", 0.1683, 0.1689, 0.5997], ["C", 0.3353, 0.5026, 0.5996], ["C", 0.5017, 0.835, 0.6003], ["C", 0.5009, 0.3348, 0.5994], ["C", 0.6659, 0.6681, 0.5993], ["C", 0.8342, 0.0008, 0.5999], ["C", 0.6666, 0.1677, 0.6009], ["C", 0.8329, 0.4989, 0.5994], ["C", 0.9981, 0.833, 0.6009], ["C", 0.001, 0.3334, 0.6004], ["Si", 0.1669, 0.6675, 0.5581], ["Si", 0.3335, 0.9994, 0.5582], ["Si", 0.1667, 0.1672, 0.558], ["Si", 0.3336, 0.5005, 0.5577], ["Si", 0.5003, 0.8338, 0.5583], ["Si", 0.5001, 0.3335, 0.5576], ["Si", 0.6664, 0.6672, 0.5576], ["Si", 0.8334, 0.0001, 0.558], ["Si", 0.6664, 0.1667, 0.5583], ["Si", 0.8332, 0.4996, 0.5577], ["Si", 0.9997, 0.8332, 0.5583], ["Si", 0.0001, 0.3331, 0.5582], ["C", 0.1667, 0.5, 0.5436], ["C", 0.3333, 0.8333, 0.5436], ["C", 0.1667, 1.0, 0.5436], ["C", 0.3333, 0.3333, 0.5436], ["C", 0.5, 0.6667, 0.5436], ["C", 0.5, 0.1667, 0.5436], ["C", 0.6667, 0.5, 0.5436], ["C", 0.8333, 0.8333, 0.5436], ["C", 0.6667, 1.0, 0.5436], ["C", 0.8333, 0.3333, 0.5436], ["C", 0.0, 0.6667, 0.5436], ["C", 0.0, 0.1667, 0.5436], ["Si", 0.1667, 0.5, 0.5012], ["Si", 0.3333, 0.8333, 0.5012], ["Si", 0.1667, 1.0, 0.5012], ["Si", 0.3333, 0.3333, 0.5012], ["Si", 0.5, 0.6667, 0.5012], ["Si", 0.5, 0.1667, 0.5012], ["Si", 0.6667, 0.5, 0.5012], ["Si", 0.8333, 0.8333, 0.5012], ["Si", 0.6667, 1.0, 0.5012], ["Si", 0.8333, 0.3333, 0.5012], ["Si", 0.0, 0.6667, 0.5012], ["Si", 0.0, 0.1667, 0.5012], ["C", 0.1667, 0.6667, 0.4871], ["C", 0.3333, 0.0, 0.4871], ["C", 0.1667, 0.1667, 0.4871], ["C", 0.3333, 0.5, 0.4871], ["C", 0.5, 0.8333, 0.4871], ["C", 0.5, 0.3333, 0.4871], ["C", 0.6667, 0.6667, 0.4871], ["C", 0.8333, 0.0, 0.4871], ["C", 0.6667, 0.1667, 0.4871], ["C", 0.8333, 0.5, 0.4871], ["C", 0.0, 0.8333, 0.4871], ["C", 0.0, 0.3333, 0.4871], ["Si", 0.1667, 0.6667, 0.4448], ["Si", 0.3333, 0.0, 0.4448], ["Si", 0.1667, 0.1667, 0.4448], ["Si", 0.3333, 0.5, 0.4448], ["Si", 0.5, 0.8333, 0.4448], ["Si", 0.5, 0.3333, 0.4448], ["Si", 0.6667, 0.6667, 0.4448], ["Si", 0.8333, 0.0, 0.4448], ["Si", 0.6667, 0.1667, 0.4448], ["Si", 0.8333, 0.5, 0.4448], ["Si", 0.0, 0.8333, 0.4448], ["Si", 0.0, 0.3333, 0.4448], ["C", 1.0, 0.5, 0.4308], ["C", 0.1667, 0.8333, 0.4308], ["C", 0.0, 0.0, 0.4308], ["C", 0.1667, 0.3333, 0.4308], ["C", 0.3333, 0.6667, 0.4308], ["C", 0.3333, 0.1667, 0.4308], ["C", 0.5, 0.5, 0.4308], ["C", 0.6667, 0.8333, 0.4308], ["C", 0.5, 1.0, 0.4308], ["C", 0.6667, 0.3333, 0.4308], ["C", 0.8333, 0.6667, 0.4308], ["C", 0.8333, 0.1667, 0.4308], ["Si", 1.0, 0.5, 0.3884], ["Si", 0.1667, 0.8333, 0.3884], ["Si", 0.0, 0.0, 0.3884], ["Si", 0.1667, 0.3333, 0.3884], ["Si", 0.3333, 0.6667, 0.3884], ["Si", 0.3333, 0.1667, 0.3884], ["Si", 0.5, 0.5, 0.3884], ["Si", 0.6667, 0.8333, 0.3884], ["Si", 0.5, 1.0, 0.3884], ["Si", 0.6667, 0.3333, 0.3884], ["Si", 0.8333, 0.6667, 0.3884], ["Si", 0.8333, 0.1667, 0.3884], ["C", 0.1667, 0.6667, 0.3742], ["C", 0.3333, 0.0, 0.3742], ["C", 0.1667, 0.1667, 0.3742], ["C", 0.3333, 0.5, 0.3742], ["C", 0.5, 0.8333, 0.3742], ["C", 0.5, 0.3333, 0.3742], ["C", 0.6667, 0.6667, 0.3742], ["C", 0.8333, 0.0, 0.3742], ["C", 0.6667, 0.1667, 0.3742], ["C", 0.8333, 0.5, 0.3742], ["C", 0.0, 0.8333, 0.3742], ["C", 0.0, 0.3333, 0.3742], ["H", 0.1667, 0.6667, 0.3503], ["H", 0.3333, 0.0, 0.3503], ["H", 0.1667, 0.1667, 0.3503], ["H", 0.3333, 0.5, 0.3503], ["H", 0.5, 0.8333, 0.3503], ["H", 0.5, 0.3333, 0.3503], ["H", 0.6667, 0.6667, 0.3503], ["H", 0.8333, 0.0, 0.3503], ["H", 0.6667, 0.1667, 0.3503], ["H", 0.8333, 0.5, 0.3503], ["H", 0.0, 0.8333, 0.3503], ["H", 0.0, 0.3333, 0.3503], ["Si", 0.0002, 0.5028, 0.001], ["Si", 0.1673, 0.8394, 0.0001], ["Si", 0.9998, 0.9994, 0.9994], ["Si", 0.1654, 0.3359, 0.0002], ["Si", 0.3335, 0.6688, 1.0], ["Si", 0.3364, 0.1723, 0.9991], ["Si", 0.5012, 0.4998, 0.9992], ["Si", 0.6658, 0.8344, 0.999], ["Si", 0.4983, 0.0062, 0.9988], ["Si", 0.6696, 0.3359, 0.9994], ["Si", 0.8334, 0.6718, 0.0], ["Si", 0.8308, 0.1668, 0.9988], ["C", 0.1673, 0.6705, 0.0141], ["C", 0.3331, 0.0044, 0.0141], ["C", 0.1673, 0.1694, 0.0131], ["C", 0.3347, 0.5019, 0.014], ["C", 0.4991, 0.8375, 0.0129], ["C", 0.5022, 0.3355, 0.014], ["C", 0.6654, 0.6675, 0.0141], ["C", 0.8335, 0.0012, 0.0134], ["C", 0.6658, 0.1684, 0.0141], ["C", 0.8343, 0.5039, 0.0138], ["C", 0.9999, 0.8346, 0.0147], ["C", 0.9985, 0.3348, 0.0142], ["Si", 0.1668, 0.6675, 0.0564], ["Si", 0.3336, 0.0011, 0.0562], ["Si", 0.1668, 0.1671, 0.0558], ["Si", 0.3339, 0.5004, 0.0562], ["Si", 0.5, 0.8344, 0.0557], ["Si", 0.5004, 0.3336, 0.0561], ["Si", 0.6663, 0.6667, 0.0561], ["Si", 0.8333, 0.0001, 0.0557], ["Si", 0.6663, 0.1667, 0.056], ["Si", 0.8334, 0.5006, 0.0562], ["Si", 0.9998, 0.8335, 0.0565], ["Si", 0.9994, 0.3332, 0.0563], ["C", 0.1667, 0.5, 0.0704], ["C", 0.3333, 0.8333, 0.0704], ["C", 0.1667, 1.0, 0.0704], ["C", 0.3333, 0.3333, 0.0704], ["C", 0.5, 0.6667, 0.0704], ["C", 0.5, 0.1667, 0.0704], ["C", 0.6667, 0.5, 0.0704], ["C", 0.8333, 0.8333, 0.0704], ["C", 0.6667, 1.0, 0.0704], ["C", 0.8333, 0.3333, 0.0704], ["C", 0.0, 0.6667, 0.0704], ["C", 0.0, 0.1667, 0.0704], ["Si", 0.1667, 0.5, 0.1128], ["Si", 0.3333, 0.8333, 0.1128], ["Si", 0.1667, 1.0, 0.1128], ["Si", 0.3333, 0.3333, 0.1128], ["Si", 0.5, 0.6667, 0.1128], ["Si", 0.5, 0.1667, 0.1128], ["Si", 0.6667, 0.5, 0.1128], ["Si", 0.8333, 0.8333, 0.1128], ["Si", 0.6667, 1.0, 0.1128], ["Si", 0.8333, 0.3333, 0.1128], ["Si", 0.0, 0.6667, 0.1128], ["Si", 0.0, 0.1667, 0.1128], ["C", 0.1667, 0.6667, 0.127], ["C", 0.3333, 0.0, 0.127], ["C", 0.1667, 0.1667, 0.127], ["C", 0.3333, 0.5, 0.127], ["C", 0.5, 0.8333, 0.127], ["C", 0.5, 0.3333, 0.127], ["C", 0.6667, 0.6667, 0.127], ["C", 0.8333, 0.0, 0.127], ["C", 0.6667, 0.1667, 0.127], ["C", 0.8333, 0.5, 0.127], ["C", 0.0, 0.8333, 0.127], ["C", 0.0, 0.3333, 0.127], ["Si", 0.1667, 0.6667, 0.1693], ["Si", 0.3333, 0.0, 0.1693], ["Si", 0.1667, 0.1667, 0.1693], ["Si", 0.3333, 0.5, 0.1693], ["Si", 0.5, 0.8333, 0.1693], ["Si", 0.5, 0.3333, 0.1693], ["Si", 0.6667, 0.6667, 0.1693], ["Si", 0.8333, 0.0, 0.1693], ["Si", 0.6667, 0.1667, 0.1693], ["Si", 0.8333, 0.5, 0.1693], ["Si", 0.0, 0.8333, 0.1693], ["Si", 0.0, 0.3333, 0.1693], ["C", 1.0, 0.5, 0.1832], ["C", 0.1667, 0.8333, 0.1832], ["C", 0.0, 0.0, 0.1832], ["C", 0.1667, 0.3333, 0.1832], ["C", 0.3333, 0.6667, 0.1832], ["C", 0.3333, 0.1667, 0.1832], ["C", 0.5, 0.5, 0.1832], ["C", 0.6667, 0.8333, 0.1832], ["C", 0.5, 1.0, 0.1832], ["C", 0.6667, 0.3333, 0.1832], ["C", 0.8333, 0.6667, 0.1832], ["C", 0.8333, 0.1667, 0.1832], ["Si", 1.0, 0.5, 0.2257], ["Si", 0.1667, 0.8333, 0.2257], ["Si", 0.0, 0.0, 0.2257], ["Si", 0.1667, 0.3333, 0.2257], ["Si", 0.3333, 0.6667, 0.2257], ["Si", 0.3333, 0.1667, 0.2257], ["Si", 0.5, 0.5, 0.2257], ["Si", 0.6667, 0.8333, 0.2257], ["Si", 0.5, 1.0, 0.2257], ["Si", 0.6667, 0.3333, 0.2257], ["Si", 0.8333, 0.6667, 0.2257], ["Si", 0.8333, 0.1667, 0.2257], ["C", 0.1667, 0.6667, 0.2398], ["C", 0.3333, 0.0, 0.2398], ["C", 0.1667, 0.1667, 0.2398], ["C", 0.3333, 0.5, 0.2398], ["C", 0.5, 0.8333, 0.2398], ["C", 0.5, 0.3333, 0.2398], ["C", 0.6667, 0.6667, 0.2398], ["C", 0.8333, 0.0, 0.2398], ["C", 0.6667, 0.1667, 0.2398], ["C", 0.8333, 0.5, 0.2398], ["C", 0.0, 0.8333, 0.2398], ["C", 0.0, 0.3333, 0.2398], ["H", 0.1667, 0.6667, 0.2638], ["H", 0.3333, 0.0, 0.2638], ["H", 0.1667, 0.1667, 0.2638], ["H", 0.3333, 0.5, 0.2638], ["H", 0.5, 0.8333, 0.2638], ["H", 0.5, 0.3333, 0.2638], ["H", 0.6667, 0.6667, 0.2638], ["H", 0.8333, 0.0, 0.2638], ["H", 0.6667, 0.1667, 0.2638], ["H", 0.8333, 0.5, 0.2638], ["H", 0.0, 0.8333, 0.2638], ["H", 0.0, 0.3333, 0.2638], ["O", 0.7333, 0.7074, 0.753], ["Ge", 0.026, 0.8722, 0.9376], ["O", 0.5028, 0.7005, 0.9054], ["O", 0.7403, 0.3107, 0.7096], ["Sc", 0.8775, 0.1934, 0.805], ["Sc", 0.6877, 0.1742, 0.933], ["O", 0.95, 0.182, 0.7072], ["O", 0.1725, 0.8604, 0.9635], ["Sc", 0.3239, 0.4289, 0.6848], ["O", 0.6522, 0.503, 0.9177], ["O", 0.4463, 0.8287, 0.8585], ["O", 0.467, 0.2034, 0.7703], ["Sc", 0.8569, 0.0067, 0.683], ["O", 0.2005, 0.4435, 0.7239], ["Ge", 0.5687, 0.2142, 0.8003], ["O", 0.3335, 0.8581, 0.8033], ["O", 0.1015, 0.2506, 0.8194], ["Ge", 0.1641, 0.5017, 0.9478], ["Ge", 0.8449, 0.4916, 0.8271], ["O", 0.4087, 0.4623, 0.8342], ["O", 0.1893, 0.3555, 0.6506], ["O", 0.664, 0.9859, 0.6994], ["O", 0.757, 0.0066, 0.8379], ["Ge", 0.654, 0.4895, 0.6702], ["O", 0.4803, 0.4664, 0.7579], ["O", 0.5195, 0.6456, 0.7044], ["Sc", 0.852, 0.0077, 0.883], ["O", 0.9237, 0.9807, 0.8017], ["O", 0.7659, 0.5848, 0.7033], ["O", 0.8997, 0.5729, 0.8619], ["O", 0.9681, 0.2127, 0.8811], ["Sc", 0.1531, 0.6704, 0.6737], ["O", 0.6684, 0.0074, 0.9034], ["Ge", 0.3447, 0.0217, 0.9349], ["O", 0.4917, 0.0244, 0.9622], ["O", 0.31, 0.7303, 0.7054], ["Sc", 0.3449, 0.5139, 0.8873], ["O", 0.7843, 0.7911, 0.8595], ["O", 0.2544, 0.0212, 0.7229], ["O", 0.5055, 0.4956, 0.6503], ["Sc", 0.6809, 0.1582, 0.6792], ["O", 0.1874, 0.5113, 0.8535], ["Ge", 0.291, 0.9695, 0.8263], ["O", 0.8385, 0.6813, 0.9632], ["Sc", 0.1784, 0.6667, 0.8201], ["O", 0.1651, 0.8439, 0.6521], ["Sc", 0.838, 0.517, 0.933], ["O", 0.1384, 0.1581, 0.7538], ["Ge", 0.061, 0.2673, 0.7369], ["O", 0.3628, 0.372, 0.909], ["O", 0.1615, 0.3491, 0.9635], ["O", 0.8302, 0.353, 0.9106], ["Sc", 0.9785, 0.3921, 0.8789], ["O", 0.9808, 0.6164, 0.8019], ["O", 0.0096, 0.5074, 0.9634], ["Ge", 0.2083, 0.624, 0.7385], ["O", 0.2276, 0.0751, 0.8091], ["O", 0.9934, 0.7101, 0.9157], ["Sc", 0.3702, 0.2442, 0.7367], ["O", 0.8291, 0.157, 0.6512], ["O", 0.6602, 0.3992, 0.8134], ["O", 0.5058, 0.4921, 0.9624], ["O", 0.3356, 0.1608, 0.6496], ["O", 0.0043, 0.9896, 0.9635], ["Ge", 0.8467, 0.4845, 0.7207], ["Ge", 0.4925, 0.8612, 0.8966], ["O", 0.3512, 0.1832, 0.9622], ["O", 0.6733, 0.838, 0.6515], ["O", 0.6602, 0.3394, 0.6515], ["O", 0.3161, 0.6544, 0.9633], ["O", 0.8747, 0.8607, 0.9131], ["O", 0.509, 0.9986, 0.6526], ["O", 0.5942, 0.7676, 0.8065], ["Ge", 0.8712, 0.6819, 0.7733], ["O", 0.3599, 0.8866, 0.913], ["Ge", 0.0853, 0.9779, 0.739], ["O", 0.0363, 0.8364, 0.7646], ["Ge", 0.08, 0.0759, 0.8252], ["O", 0.1597, 0.8293, 0.8479], ["O", 0.6842, 0.3452, 0.9629], ["Ge", 0.77, 0.8453, 0.8235], ["O", 0.0073, 0.0127, 0.6507], ["Sc", 0.9733, 0.7882, 0.8748], ["O", 0.0309, 0.5829, 0.7126], ["O", 0.2443, 0.235, 0.7002], ["Ge", 0.2388, 0.4342, 0.8236], ["Ge", 0.6029, 0.5772, 0.728], ["O", 0.0031, 0.5082, 0.6502], ["O", 0.1665, 0.5033, 0.9095], ["Sc", 0.5053, 0.8078, 0.6822], ["Sc", 0.1827, 0.0456, 0.6787], ["O", 0.7796, 0.6774, 0.8078], ["O", 0.2521, 0.5521, 0.7961], ["O", 0.0419, 0.0096, 0.8609], ["O", 0.9677, 0.2828, 0.7672], ["O", 0.8139, 0.5074, 0.758], ["O", 0.801, 0.6369, 0.6495], ["O", 0.4752, 0.1032, 0.8331], ["O", 0.6565, 0.8192, 0.9633], ["O", 0.1837, 0.9974, 0.9167], ["Sc", 0.5539, 0.5577, 0.7988], ["Sc", 0.6709, 0.7003, 0.9323], ["O", 0.3335, 0.6713, 0.6507], ["O", 0.9797, 0.9358, 0.7068], ["O", 0.5162, 0.4045, 0.7029], ["O", 0.8184, 0.1655, 0.963], ["Sc", 0.5463, 0.9274, 0.8219], ["Ge", 0.4836, 0.3503, 0.9325], ["O", 0.4937, 0.1919, 0.9184], ["O", 0.6669, 0.1244, 0.7949], ["O", 0.8898, 0.3532, 0.832]]}, "structure_after_r2scan": {"lattice_angstrom": [[9.228, 5.328, 0.0], [-9.228, 5.328, 0.0], [0.0, 0.0, 44.629]], "sites_fractional": [["Si", 0.9993, 0.4983, 0.6146], ["Si", 0.1662, 0.8342, 0.615], ["Si", 0.0014, 0.0013, 0.6138], ["Si", 0.1694, 0.3345, 0.6151], ["Si", 0.3339, 0.6666, 0.6141], ["Si", 0.334, 0.1657, 0.614], ["Si", 0.5008, 0.4986, 0.6126], ["Si", 0.6681, 0.8317, 0.6147], ["Si", 0.4992, 0.9967, 0.6159], ["Si", 0.6666, 0.3316, 0.6133], ["Si", 0.8282, 0.6607, 0.6139], ["Si", 0.8345, 0.1635, 0.6147], ["C", 0.1666, 0.6668, 0.6005], ["C", 0.3335, 0.9978, 0.6005], ["C", 0.1676, 0.167, 0.5997], ["C", 0.3348, 0.5006, 0.6], ["C", 0.5008, 0.8323, 0.6005], ["C", 0.5006, 0.3319, 0.5995], ["C", 0.6657, 0.6655, 0.5994], ["C", 0.8336, 0.9981, 0.5999], ["C", 0.6662, 0.1645, 0.601], ["C", 0.8329, 0.4971, 0.5996], ["C", 0.9977, 0.8305, 0.601], ["C", 0.0003, 0.3315, 0.6008], ["Si", 0.1669, 0.6672, 0.5581], ["Si", 0.3335, 0.9994, 0.5582], ["Si", 0.1669, 0.1671, 0.5579], ["Si", 0.3338, 0.5004, 0.5578], ["Si", 0.5003, 0.8334, 0.5581], ["Si", 0.5001, 0.333, 0.5575], ["Si", 0.6666, 0.6669, 0.5575], ["Si", 0.8335, 0.9998, 0.5579], ["Si", 0.6666, 0.1663, 0.5582], ["Si", 0.8335, 0.4995, 0.5576], ["Si", 0.9997, 0.8328, 0.5582], ["Si", 0.0001, 0.333, 0.5583], ["C", 0.1667, 0.5, 0.5436], ["C", 0.3333, 0.8333, 0.5436], ["C", 0.1667, 1.0, 0.5436], ["C", 0.3333, 0.3333, 0.5436], ["C", 0.5, 0.6667, 0.5436], ["C", 0.5, 0.1667, 0.5436], ["C", 0.6667, 0.5, 0.5436], ["C", 0.8333, 0.8333, 0.5436], ["C", 0.6667, 1.0, 0.5436], ["C", 0.8333, 0.3333, 0.5436], ["C", 0.0, 0.6667, 0.5436], ["C", 0.0, 0.1667, 0.5436], ["Si", 0.1667, 0.5, 0.5012], ["Si", 0.3333, 0.8333, 0.5012], ["Si", 0.1667, 1.0, 0.5012], ["Si", 0.3333, 0.3333, 0.5012], ["Si", 0.5, 0.6667, 0.5012], ["Si", 0.5, 0.1667, 0.5012], ["Si", 0.6667, 0.5, 0.5012], ["Si", 0.8333, 0.8333, 0.5012], ["Si", 0.6667, 1.0, 0.5012], ["Si", 0.8333, 0.3333, 0.5012], ["Si", 0.0, 0.6667, 0.5012], ["Si", 0.0, 0.1667, 0.5012], ["C", 0.1667, 0.6667, 0.4871], ["C", 0.3333, 0.0, 0.4871], ["C", 0.1667, 0.1667, 0.4871], ["C", 0.3333, 0.5, 0.4871], ["C", 0.5, 0.8333, 0.4871], ["C", 0.5, 0.3333, 0.4871], ["C", 0.6667, 0.6667, 0.4871], ["C", 0.8333, 0.0, 0.4871], ["C", 0.6667, 0.1667, 0.4871], ["C", 0.8333, 0.5, 0.4871], ["C", 0.0, 0.8333, 0.4871], ["C", 0.0, 0.3333, 0.4871], ["Si", 0.1667, 0.6667, 0.4448], ["Si", 0.3333, 0.0, 0.4448], ["Si", 0.1667, 0.1667, 0.4448], ["Si", 0.3333, 0.5, 0.4448], ["Si", 0.5, 0.8333, 0.4448], ["Si", 0.5, 0.3333, 0.4448], ["Si", 0.6667, 0.6667, 0.4448], ["Si", 0.8333, 0.0, 0.4448], ["Si", 0.6667, 0.1667, 0.4448], ["Si", 0.8333, 0.5, 0.4448], ["Si", 0.0, 0.8333, 0.4448], ["Si", 0.0, 0.3333, 0.4448], ["C", 1.0, 0.5, 0.4308], ["C", 0.1667, 0.8333, 0.4308], ["C", 0.0, 0.0, 0.4308], ["C", 0.1667, 0.3333, 0.4308], ["C", 0.3333, 0.6667, 0.4308], ["C", 0.3333, 0.1667, 0.4308], ["C", 0.5, 0.5, 0.4308], ["C", 0.6667, 0.8333, 0.4308], ["C", 0.5, 1.0, 0.4308], ["C", 0.6667, 0.3333, 0.4308], ["C", 0.8333, 0.6667, 0.4308], ["C", 0.8333, 0.1667, 0.4308], ["Si", 1.0, 0.5, 0.3884], ["Si", 0.1667, 0.8333, 0.3884], ["Si", 0.0, 0.0, 0.3884], ["Si", 0.1667, 0.3333, 0.3884], ["Si", 0.3333, 0.6667, 0.3884], ["Si", 0.3333, 0.1667, 0.3884], ["Si", 0.5, 0.5, 0.3884], ["Si", 0.6667, 0.8333, 0.3884], ["Si", 0.5, 1.0, 0.3884], ["Si", 0.6667, 0.3333, 0.3884], ["Si", 0.8333, 0.6667, 0.3884], ["Si", 0.8333, 0.1667, 0.3884], ["C", 0.1667, 0.6667, 0.3742], ["C", 0.3333, 0.0, 0.3742], ["C", 0.1667, 0.1667, 0.3742], ["C", 0.3333, 0.5, 0.3742], ["C", 0.5, 0.8333, 0.3742], ["C", 0.5, 0.3333, 0.3742], ["C", 0.6667, 0.6667, 0.3742], ["C", 0.8333, 0.0, 0.3742], ["C", 0.6667, 0.1667, 0.3742], ["C", 0.8333, 0.5, 0.3742], ["C", 0.0, 0.8333, 0.3742], ["C", 0.0, 0.3333, 0.3742], ["H", 0.1667, 0.6667, 0.3503], ["H", 0.3333, 0.0, 0.3503], ["H", 0.1667, 0.1667, 0.3503], ["H", 0.3333, 0.5, 0.3503], ["H", 0.5, 0.8333, 0.3503], ["H", 0.5, 0.3333, 0.3503], ["H", 0.6667, 0.6667, 0.3503], ["H", 0.8333, 0.0, 0.3503], ["H", 0.6667, 0.1667, 0.3503], ["H", 0.8333, 0.5, 0.3503], ["H", 0.0, 0.8333, 0.3503], ["H", 0.0, 0.3333, 0.3503], ["Si", 0.9996, 0.5012, 0.0013], ["Si", 0.1672, 0.8378, 0.0003], ["Si", 0.9996, 0.9982, 0.9994], ["Si", 0.1648, 0.3343, 0.0002], ["Si", 0.3327, 0.667, 1.0], ["Si", 0.3361, 0.1716, 0.9992], ["Si", 0.5009, 0.4987, 0.9994], ["Si", 0.6655, 0.8327, 0.9989], ["Si", 0.4972, 0.0037, 0.9989], ["Si", 0.6685, 0.3338, 0.9995], ["Si", 0.8336, 0.6704, 0.0002], ["Si", 0.8302, 0.1652, 0.9989], ["C", 0.1666, 0.6689, 0.0141], ["C", 0.3325, 0.003, 0.0141], ["C", 0.1665, 0.1679, 0.013], ["C", 0.3341, 0.5003, 0.0139], ["C", 0.4984, 0.8354, 0.0128], ["C", 0.5016, 0.3341, 0.0141], ["C", 0.6653, 0.666, 0.0141], ["C", 0.8328, 0.9995, 0.0134], ["C", 0.6647, 0.1662, 0.0141], ["C", 0.8334, 0.5019, 0.0137], ["C", 0.9997, 0.8332, 0.0148], ["C", 0.9976, 0.3329, 0.0142], ["Si", 0.1669, 0.6675, 0.0563], ["Si", 0.3336, 0.0011, 0.0562], ["Si", 0.1669, 0.1671, 0.0558], ["Si", 0.3341, 0.5003, 0.0561], ["Si", 0.5, 0.8341, 0.0556], ["Si", 0.5005, 0.3335, 0.0561], ["Si", 0.6666, 0.6667, 0.0561], ["Si", 0.8334, 0.0001, 0.0557], ["Si", 0.6663, 0.1665, 0.056], ["Si", 0.8334, 0.5005, 0.0562], ["Si", 0.0, 0.8334, 0.0564], ["Si", 0.9994, 0.333, 0.0563], ["C", 0.1667, 0.5, 0.0704], ["C", 0.3333, 0.8333, 0.0704], ["C", 0.1667, 1.0, 0.0704], ["C", 0.3333, 0.3333, 0.0704], ["C", 0.5, 0.6667, 0.0704], ["C", 0.5, 0.1667, 0.0704], ["C", 0.6667, 0.5, 0.0704], ["C", 0.8333, 0.8333, 0.0704], ["C", 0.6667, 1.0, 0.0704], ["C", 0.8333, 0.3333, 0.0704], ["C", 0.0, 0.6667, 0.0704], ["C", 0.0, 0.1667, 0.0704], ["Si", 0.1667, 0.5, 0.1128], ["Si", 0.3333, 0.8333, 0.1128], ["Si", 0.1667, 1.0, 0.1128], ["Si", 0.3333, 0.3333, 0.1128], ["Si", 0.5, 0.6667, 0.1128], ["Si", 0.5, 0.1667, 0.1128], ["Si", 0.6667, 0.5, 0.1128], ["Si", 0.8333, 0.8333, 0.1128], ["Si", 0.6667, 1.0, 0.1128], ["Si", 0.8333, 0.3333, 0.1128], ["Si", 0.0, 0.6667, 0.1128], ["Si", 0.0, 0.1667, 0.1128], ["C", 0.1667, 0.6667, 0.127], ["C", 0.3333, 0.0, 0.127], ["C", 0.1667, 0.1667, 0.127], ["C", 0.3333, 0.5, 0.127], ["C", 0.5, 0.8333, 0.127], ["C", 0.5, 0.3333, 0.127], ["C", 0.6667, 0.6667, 0.127], ["C", 0.8333, 0.0, 0.127], ["C", 0.6667, 0.1667, 0.127], ["C", 0.8333, 0.5, 0.127], ["C", 0.0, 0.8333, 0.127], ["C", 0.0, 0.3333, 0.127], ["Si", 0.1667, 0.6667, 0.1693], ["Si", 0.3333, 0.0, 0.1693], ["Si", 0.1667, 0.1667, 0.1693], ["Si", 0.3333, 0.5, 0.1693], ["Si", 0.5, 0.8333, 0.1693], ["Si", 0.5, 0.3333, 0.1693], ["Si", 0.6667, 0.6667, 0.1693], ["Si", 0.8333, 0.0, 0.1693], ["Si", 0.6667, 0.1667, 0.1693], ["Si", 0.8333, 0.5, 0.1693], ["Si", 0.0, 0.8333, 0.1693], ["Si", 0.0, 0.3333, 0.1693], ["C", 1.0, 0.5, 0.1832], ["C", 0.1667, 0.8333, 0.1832], ["C", 0.0, 0.0, 0.1832], ["C", 0.1667, 0.3333, 0.1832], ["C", 0.3333, 0.6667, 0.1832], ["C", 0.3333, 0.1667, 0.1832], ["C", 0.5, 0.5, 0.1832], ["C", 0.6667, 0.8333, 0.1832], ["C", 0.5, 1.0, 0.1832], ["C", 0.6667, 0.3333, 0.1832], ["C", 0.8333, 0.6667, 0.1832], ["C", 0.8333, 0.1667, 0.1832], ["Si", 1.0, 0.5, 0.2257], ["Si", 0.1667, 0.8333, 0.2257], ["Si", 0.0, 0.0, 0.2257], ["Si", 0.1667, 0.3333, 0.2257], ["Si", 0.3333, 0.6667, 0.2257], ["Si", 0.3333, 0.1667, 0.2257], ["Si", 0.5, 0.5, 0.2257], ["Si", 0.6667, 0.8333, 0.2257], ["Si", 0.5, 1.0, 0.2257], ["Si", 0.6667, 0.3333, 0.2257], ["Si", 0.8333, 0.6667, 0.2257], ["Si", 0.8333, 0.1667, 0.2257], ["C", 0.1667, 0.6667, 0.2398], ["C", 0.3333, 0.0, 0.2398], ["C", 0.1667, 0.1667, 0.2398], ["C", 0.3333, 0.5, 0.2398], ["C", 0.5, 0.8333, 0.2398], ["C", 0.5, 0.3333, 0.2398], ["C", 0.6667, 0.6667, 0.2398], ["C", 0.8333, 0.0, 0.2398], ["C", 0.6667, 0.1667, 0.2398], ["C", 0.8333, 0.5, 0.2398], ["C", 0.0, 0.8333, 0.2398], ["C", 0.0, 0.3333, 0.2398], ["H", 0.1667, 0.6667, 0.2638], ["H", 0.3333, 0.0, 0.2638], ["H", 0.1667, 0.1667, 0.2638], ["H", 0.3333, 0.5, 0.2638], ["H", 0.5, 0.8333, 0.2638], ["H", 0.5, 0.3333, 0.2638], ["H", 0.6667, 0.6667, 0.2638], ["H", 0.8333, 0.0, 0.2638], ["H", 0.6667, 0.1667, 0.2638], ["H", 0.8333, 0.5, 0.2638], ["H", 0.0, 0.8333, 0.2638], ["H", 0.0, 0.3333, 0.2638], ["O", 0.7199, 0.672, 0.7555], ["Ge", 0.0226, 0.8649, 0.9381], ["O", 0.4967, 0.6892, 0.9063], ["O", 0.7346, 0.2876, 0.7111], ["Sc", 0.8705, 0.1715, 0.8058], ["Sc", 0.6838, 0.1649, 0.933], ["O", 0.9487, 0.1688, 0.7064], ["O", 0.1719, 0.8566, 0.9635], ["Sc", 0.3281, 0.408, 0.683], ["O", 0.6503, 0.4937, 0.918], ["O", 0.4404, 0.8113, 0.8586], ["O", 0.466, 0.1862, 0.7703], ["Sc", 0.8543, 0.995, 0.6817], ["O", 0.1975, 0.4168, 0.7262], ["Ge", 0.5662, 0.1975, 0.8007], ["O", 0.3271, 0.8399, 0.8044], ["O", 0.0952, 0.2349, 0.8191], ["Ge", 0.1617, 0.4989, 0.9482], ["Ge", 0.8439, 0.4745, 0.8274], ["O", 0.4011, 0.4383, 0.8245], ["O", 0.187, 0.3495, 0.6509], ["O", 0.6613, 0.9734, 0.699], ["O", 0.7518, 0.9877, 0.8382], ["Ge", 0.6576, 0.4826, 0.6693], ["O", 0.4692, 0.4418, 0.7554], ["O", 0.5217, 0.6315, 0.704], ["Sc", 0.8483, 0.9955, 0.8832], ["O", 0.9173, 0.9622, 0.8017], ["O", 0.77, 0.5675, 0.704], ["O", 0.9131, 0.5624, 0.8613], ["O", 0.965, 0.1998, 0.8818], ["Sc", 0.1537, 0.6638, 0.6736], ["O", 0.6635, 0.996, 0.9032], ["Ge", 0.3413, 0.0119, 0.9347], ["O", 0.4883, 0.0179, 0.9622], ["O", 0.3035, 0.7053, 0.7084], ["Sc", 0.3367, 0.5027, 0.8886], ["O", 0.7806, 0.7729, 0.8603], ["O", 0.25, 0.0005, 0.7213], ["O", 0.5074, 0.4907, 0.6501], ["Sc", 0.6758, 0.1452, 0.6782], ["O", 0.1933, 0.4947, 0.8519], ["Ge", 0.2897, 0.9576, 0.8263], ["O", 0.8398, 0.6786, 0.9632], ["Sc", 0.1716, 0.6546, 0.8243], ["O", 0.1651, 0.8378, 0.6525], ["Sc", 0.8361, 0.5086, 0.9335], ["O", 0.131, 0.131, 0.7541], ["Ge", 0.0523, 0.2353, 0.7375], ["O", 0.3616, 0.3644, 0.9096], ["O", 0.1598, 0.3468, 0.9635], ["O", 0.8285, 0.3444, 0.9108], ["Sc", 0.9749, 0.3785, 0.8794], ["O", 0.9799, 0.6014, 0.8021], ["O", 0.0075, 0.5043, 0.9635], ["Ge", 0.1939, 0.5787, 0.7363], ["O", 0.2213, 0.0559, 0.8081], ["O", 0.9906, 0.7016, 0.916], ["Sc", 0.369, 0.2234, 0.7362], ["O", 0.8272, 0.1494, 0.6512], ["O", 0.6606, 0.3834, 0.8135], ["O", 0.5073, 0.4906, 0.9625], ["O", 0.3328, 0.1624, 0.65], ["O", 0.0035, 0.9852, 0.9635], ["Ge", 0.84, 0.4605, 0.7219], ["Ge", 0.4879, 0.8495, 0.8967], ["O", 0.3523, 0.183, 0.9621], ["O", 0.6716, 0.8309, 0.6513], ["O", 0.6638, 0.3333, 0.6514], ["O", 0.3137, 0.6516, 0.9632], ["O", 0.8725, 0.853, 0.9134], ["O", 0.5051, 0.9926, 0.6526], ["O", 0.5918, 0.7477, 0.8068], ["Ge", 0.8734, 0.661, 0.7746], ["O", 0.3558, 0.8759, 0.913], ["Ge", 0.081, 0.9552, 0.7377], ["O", 0.0334, 0.8127, 0.7627], ["Ge", 0.0763, 0.0609, 0.8242], ["O", 0.1599, 0.8217, 0.849], ["O", 0.6794, 0.3391, 0.9629], ["Ge", 0.7669, 0.8261, 0.8242], ["O", 0.0072, 0.0073, 0.6504], ["Sc", 0.9728, 0.7787, 0.8754], ["O", 0.0301, 0.5573, 0.7152], ["O", 0.2398, 0.2201, 0.7015], ["Ge", 0.2329, 0.4205, 0.8193], ["Ge", 0.5988, 0.5551, 0.7271], ["O", 0.0031, 0.5067, 0.6508], ["O", 0.1616, 0.4964, 0.9097], ["Sc", 0.5086, 0.7948, 0.682], ["Sc", 0.1784, 0.032, 0.6774], ["O", 0.7839, 0.6636, 0.8087], ["O", 0.2232, 0.5388, 0.7937], ["O", 0.0367, 0.9967, 0.8601], ["O", 0.9614, 0.2571, 0.7673], ["O", 0.8117, 0.4849, 0.7591], ["O", 0.8017, 0.635, 0.65], ["O", 0.4714, 0.0917, 0.8336], ["O", 0.6564, 0.8157, 0.9632], ["O", 0.1802, 0.9892, 0.9167], ["Sc", 0.5625, 0.5416, 0.7951], ["Sc", 0.6669, 0.6902, 0.9331], ["O", 0.331, 0.6703, 0.6513], ["O", 0.9738, 0.919, 0.7061], ["O", 0.5187, 0.3884, 0.7011], ["O", 0.8162, 0.162, 0.9631], ["Sc", 0.5413, 0.9041, 0.8213], ["Ge", 0.4815, 0.3413, 0.9333], ["O", 0.4905, 0.1823, 0.9183], ["O", 0.6609, 0.1041, 0.7955], ["O", 0.8874, 0.3356, 0.8323]]}, "definitions": "The barrier for holes is the channel's valence edge less the insulator's, and that for electrons is the insulator's conduction edge less the channel's. By our own rule, the glass's valence edge passes over one filled level for every 20 anions, which in oxides usually puts it 0.2 to 0.7 eV under the highest, and with nitrogen can put it further. Its conduction edge passes over up to as many empty levels that are spread over fewer than ten atoms.", "run_times": ["r²SCAN and HSE06 on the channel's crystal (8 atoms): 8 s on 16 vCPUs (Intel Xeon).", "melt, quench and vibrations of the glass with PET-MAD, 6 runs (110 atoms): 2,510 to 2,590 s each on 4 vCPUs (AMD EPYC).", "r²SCAN relaxation of the glass in the DFT code, 6 runs (110 atoms): 174 to 908 s each on 16 vCPUs (AMD EPYC, Intel Xeon).", "levels of the glass in the DFT code, once with HSE06 and twice with dielectric-dependent PBE0, 6 runs (110 atoms): 329 to 1,428 s each on 16 vCPUs (AMD EPYC).", "melt and quench of the insulator on the channel with PET-MAD, 10 runs (279 atoms): 670 to 2,472 s each on 16 vCPUs (AMD EPYC, Intel Xeon).", "r²SCAN relaxation of the stack in the DFT code, 10 runs (375 atoms): 186 to 394 s each on 16 vCPUs (AMD EPYC, Intel Xeon)."]}